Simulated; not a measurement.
{"title": "Diffusion of Bi through hexagonal MoC, by C vacancies", "series": ["Bi in conducting carbides, on a non-metal's site", "Guests in hexagonal MoC, on the C site"], "method": "Plane-wave PAW DFT in our DFT code, in a neutral periodic cell of the ideal crystal, of fixed size, at 0 K, with no zero-point energy or spin–orbit coupling. The learned potential PET-OMat-S 1.0 proposed starting structures, and gives none of the values. r²SCAN relaxed them with quicker settings: a 2×2×2 k-mesh, a smearing of 0.2 eV, coarser grids, larger cores for a host's late metals, and plane waves that fade out around 390 eV. r²SCAN's energies are single points at those structures, on a 6×6×6 mesh (interpolated from a coarser one) with that cutoff at 450 eV and a search for lower electronic and magnetic states, and are extrapolated from a smearing of 0.1 eV to none. PBEsol, RPBE and optB86b-vdW gave single points on the coarse mesh, with spin only where r²SCAN has moments and with those structures stretched to each one's own lattice, and take r²SCAN's correction for the mesh.", "search": "The potential found 12 forms and tried 65 paths between them. r²SCAN then made 13 relaxations, screened the saddles that could matter by single points, and made 4 climbing-image elastic bands, from bent starts. No saddle's vibrations were calculated. The search allows one vacancy, within 5.1 Å of the guest, and at most one host atom on a wrong site, so it leaves out clusters of vacancies. This is diffusion through the perfect lattice, while in a real film grain boundaries are often much faster.", "definitions": "The migration barrier is the highest saddle of the lowest path found on which the guest can travel without end, over the defect's lowest form. The pair has to travel as a whole, so the vacancy must also get round the guest, or leave it and come back. A binding energy is positive where the two attract. The activation energies are the highest saddle over the lone guest on its site, with and without the cost of making the vacancy, and hold at low temperature while few guests are paired. But where a vacancy costs less than the binding energy, most guests on these sites are paired in equilibrium, so the one with equilibrium vacancies counts from the pair, and equals the migration barrier. Clusters aren't allowed for. A guest that prefers another sort of site has to pay that difference too. A removed host atom goes to a reservoir at either of two limits. Each is where the host meets that pure element (body-centred cubic Mo; diamond) or, if that comes first, where the other element's vacancies cost nothing. Each method has its own limits, which are named as in r²SCAN. These are outer bounds, which ignore antisites, the host's other compounds and any that the guest would form. A relaxation volume is by how much the defect would swell the crystal at a fixed shape (which the bulk modulus also assumes), and directions are on the conventional cell's three axes.", "known_errors": "Against measurements, the main method's activation energies with equilibrium vacancies, taken at a pure element's chemical potential or midway between the two and not at these records' narrower limits, were 51% off on average (2.25 eV, and at worst 101% too high, for Mo in MoSi₂) for 10 cases in TiC, ZrC, NbC, NiAl, MoSi₂, TiSi₂, CoSi₂ and TiN, and 9 were too high. That misses our mark for the values. The other functionals erred alike. The cell's size and the search's limits explain a part. The rest, which wasn't tested, is probably that real samples are off stoichiometry, and diffuse by clusters of defects or along boundaries. So diffusion in a real film may be many decades faster. The barrier wasn't checked apart from the other terms. In tests, a final mesh 1.6 times as dense moved 9 barriers by 0.01 eV on average (0.4% of their size, and 0.03 eV at most), and 21 vacancies' formation energies by 0.03 eV on average (1.4% of their size, and 0.13 eV at most). Cells of twice the size moved 14 barriers by 0.09 eV on average (3.0% of their size, and 0.39 eV at most), and 12 vacancies' formation energies by 0.07 eV on average (2.3% of their size, and 0.29 eV at most). VASP in our DFT code's place moved 7 barriers by 0.01 eV on average (0.3% of their size, and 0.02 eV at most), and 4 vacancies' formation energies by 0.01 eV on average (0.3% of their size, and 0.02 eV at most). The search can miss a lower path or form. Of 53 routes that a test searched again, twice as hard and with other potentials, 4 ended with a saddle or a resting form over 0.1 eV lower, and 2 with one that much higher, by up to 23% of the barrier. Binding energies are less sure in proportion. The denser mesh moved 7 of them by 0.03 eV on average (9% of their size, and 0.06 eV at most), and the larger cells moved 10 by 0.04 eV (10%, and 0.14 eV at most).", "host": {"name": "hexagonal MoC", "structure": "WC type", "space_group": "P-6m2 (187)", "r²SCAN lattice constants, Å": [2.912, 2.912, 2.817], "r²SCAN bulk modulus, GPa": 365, "supercell": "128 sites, at least 11.27 Å from their images", "formation energy, eV per atom": {"r²SCAN": -0.21, "PBEsol": -0.23, "RPBE": -0.18, "optB86b-vdW": -0.23}, "r²SCAN mean Bader charges, e": {"Mo": 1.34, "C": -1.34}, "r²SCAN chemical potentials, in eV from the pure elements'": {"Mo-rich": {"Mo": 0.0, "C": -0.43}, "C-rich": {"Mo": -0.43, "C": 0.0}}}, "values": {"migration barrier, eV": {"r²SCAN": 3.77, "PBEsol": 3.66, "RPBE": 3.53, "optB86b-vdW": 3.57}, "vacancy's formation energy, eV": {"against pure C": {"r²SCAN": 2.1, "PBEsol": 2.12, "RPBE": 1.87, "optB86b-vdW": 2.12}, "Mo-rich": {"r²SCAN": 1.68, "PBEsol": 1.67, "RPBE": 1.5, "optB86b-vdW": 1.67}, "C-rich": {"r²SCAN": 2.1, "PBEsol": 2.12, "RPBE": 1.87, "optB86b-vdW": 2.12}}, "activation energy with equilibrium vacancies, eV": {"Mo-rich": {"r²SCAN": 4.96, "PBEsol": 4.93, "RPBE": 4.58, "optB86b-vdW": 4.84}, "C-rich": {"r²SCAN": 5.39, "PBEsol": 5.38, "RPBE": 4.95, "optB86b-vdW": 5.29}}, "binding energy of the lowest pair, eV": {"r²SCAN": 0.49, "PBEsol": 0.4, "RPBE": 0.46, "optB86b-vdW": 0.41}, "activation energy at a fixed concentration of vacancies, eV": {"r²SCAN": 3.28, "PBEsol": 3.26, "RPBE": 3.08, "optB86b-vdW": 3.17}, "r²SCAN binding energy of a pair 5.04 Å apart, partly with the quicker settings, eV": 0.16, "the path's highest hop that moves the guest": {"in which": "the guest moves 2.7 Å", "its top over the lowest pair, eV": {"r²SCAN": 3.77, "PBEsol": 3.66, "RPBE": 3.53, "optB86b-vdW": 3.57}}, "directions": "That barrier is for travel within the (0 0 1) plane or any equivalent. A vacancy that goes further than 5.1 Å from the guest wasn't tried, and might open more directions at that barrier.", "migration barrier in all three dimensions (an upper bound), eV": {"r²SCAN": 4.75, "PBEsol": 4.85, "RPBE": 4.45, "optB86b-vdW": 4.67}, "agreement": "r²SCAN, PBEsol, RPBE and optB86b-vdW put the migration barrier from 3.53 to 3.77 eV, a spread of 6% of r²SCAN's value."}, "rates": {"about": "Each is log₁₀ of a rate in s⁻¹, as ν exp(−E/kT) with that functional's energy. ν is 3.4 THz, the frequency in a sine-shaped well of the limiting hop's r²SCAN height, length and mass. That leaves out the entropy and the number of equivalent hops, which can add two or more decades, and an error of 0.1 eV is 0.75 decades at 400 °C.", "one pair's passages over the highest saddle": {"100 °C": {"r²SCAN": -38.4, "PBEsol": -36.9, "RPBE": -35.2, "optB86b-vdW": -35.8}, "400 °C": {"r²SCAN": -15.7, "PBEsol": -14.9, "RPBE": -13.9, "optB86b-vdW": -14.2}, "800 °C": {"r²SCAN": -5.2, "PBEsol": -4.6, "RPBE": -4.1, "optB86b-vdW": -4.3}}}, "the lowest form, in r²SCAN": {"form": "The guest is on a site of C, 0.21 Å from its centre. Empty site: C (2.6 Å from the guest).", "guest's nearest atoms' distances, Å": {"Mo": [2.46, 2.46, 2.46, 2.51, 2.51, 2.51], "C": [2.98, 2.98, 2.98, 2.98, 2.98, 2.98, 3.03]}, "guest's Bader charge, e": -0.15, "guest's Bader volume, Å³": 17.6, "guest's moment, μB": 0.0, "relaxation volume, Å³": 22.5, "atoms around the guest (x y z from it, Å)": "Mo -1.79 1.04 -1.33; Mo 1.79 1.04 -1.33; Mo 0.00 -2.07 -1.32; Mo 0.00 -1.84 1.71; Mo -1.59 0.92 1.71; Mo 1.59 0.92 1.71; C -1.47 -2.58 0.22; C -2.97 0.02 0.22; C 1.47 -2.58 0.22; C 2.97 0.02 0.22; C -1.50 2.57 0.22; C 1.50 2.57 0.22; C 0.00 0.00 3.03"}, "the highest saddle, in r²SCAN": {"on a hop in which": "the guest moves 2.7 Å", "guest's nearest atoms' distances, Å": {"C": [2.35, 2.96], "Mo": [2.37, 2.37, 2.57, 2.57, 2.58, 2.58]}, "guest's Bader charge, e": -0.22, "guest's Bader volume, Å³": 18.3, "guest's moment, μB": 0.0, "relaxation volume, Å³": 24.1, "atoms around the guest (x y z from it, Å)": "C 2.03 1.18 0.00; Mo -1.34 -0.77 -1.80; Mo -1.34 -0.77 1.80; Mo 2.01 -0.57 -1.49; Mo 2.01 -0.57 1.49; Mo 0.51 2.04 -1.49; Mo 0.51 2.04 1.49; C -2.57 -1.47 0.00; C 0.43 -1.46 2.86; C 0.43 -1.46 -2.86; C -1.06 1.11 -2.86; C -1.06 1.11 2.86; Mo 0.40 -3.10 1.45; Mo 0.40 -3.10 -1.45; Mo -2.49 1.91 -1.45; Mo -2.49 1.91 1.45"}, "path": {"about": "Energies here are r²SCAN's with the quicker settings, over form A, which is the lowest with the final ones. These hops can be repeated without end, and each round advances the guest by 2.52 Å along [1 2 0] on average.", "forms": {"A": {"energy, eV": 0.0, "form": "The guest is on a site of C, 0.21 Å from its centre. Empty site: C (2.6 Å from the guest)."}, "B": {"energy, eV": 0.16, "form": "The guest is on a site of C, 0.11 Å from its centre. Empty site: C (2.8 Å from the guest)."}, "C": {"energy, eV": 0.61, "form": "The guest is on a site of C, 0.0 Å from its centre. Empty site: C (5.0 Å from the guest)."}, "D": {"energy, eV": 2.04, "form": "The guest is on a site of C, 0.26 Å from its centre. Empty or shared sites: C (2.7 Å from the guest), C (2.7 Å from the guest). An atom of C (3.3 Å from the guest) lies off the sites, 1.49 Å from an atom of C."}}, "hops": [{"from": "B", "to": "C", "in which": "an atom of C moves 2.83 Å", "top, eV": 3.09}, {"from": "C", "to": "B", "in which": "an atom of C moves 2.83 Å", "top, eV": 3.09}, {"from": "B", "to": "D", "in which": "an atom of C moves 1.71 Å", "top, eV": 2.6}, {"from": "D", "to": "B", "in which": "an atom of C moves 1.71 Å", "top, eV": 2.6}, {"from": "B", "to": "B", "in which": "the guest moves 2.7 Å", "top, eV": 3.71}]}, "run_times": ["r²SCAN relaxation of the perfect supercell, in our DFT code (128 atoms): 54 s on 16 vCPUs (AMD EPYC).", "r²SCAN single points at the full cutoff, on the fine mesh with a search for lower electronic states, and on the coarse mesh, in our DFT code, 2 runs (127 to 128 atoms): 450 to 509 s each on 16 vCPUs (AMD EPYC).", "single points in PBEsol, RPBE, optB86b-vdW, in our DFT code, 2 runs (127 to 128 atoms): 96 to 125 s each on 8 vCPUs (AMD EPYC).", "relaxations of a reference crystal or molecule in each functional, in our DFT code, 8 runs (1 to 8 atoms): 5 to 60 s each on 8 vCPUs (AMD EPYC).", "a search for forms and paths with the learned potential PET-OMat-S 1.0, which only proposes structures (127 atoms): 620 s on 8 vCPUs (Intel Xeon).", "a stretch of the search for the lowest path, which is many r²SCAN relaxations and elastic bands, in our DFT code (127 atoms): 132 s on one H100.", "r²SCAN single points at the full cutoff, on the fine mesh with a search for lower electronic states, and on the coarse mesh, in our DFT code, 4 runs (127 to 128 atoms): 32 to 74 s each on one H100.", "single points in PBEsol, RPBE, optB86b-vdW, in our DFT code, 2 runs (127 to 128 atoms): 10 to 43 s each on one H100.", "a search for single sites' forms with the learned potential PET-OMat-S 1.0, which only proposes structures, 2 runs (127 to 128 atoms): 75 to 516 s each on 4 vCPUs (AMD EPYC).", "r²SCAN relaxations of one site, in our DFT code, 2 runs (127 to 128 atoms): 56 to 81 s each on 8 vCPUs (AMD EPYC, AMD EPYC 9755)."]}